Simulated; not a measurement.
{"formula": "C9H11AlN2", "space_group": "C2/m", "property": "spin–orbit splittings at the band edges", "method": {"name": "r²SCAN with spin–orbit coupling", "program": "dft", "known_error": "In our tests on 11 semiconductors with no atom heavier than tellurium, r²SCAN's split-off energies were typically 5% under the measured ones (in Carrier and Wei, arXiv:cond-mat/0403409), while its gaps are usually too narrow, and its spin splittings have had only one test against measurement (Sakano et al., arXiv:1205.3005)."}, "notes": ["The bands, and so the gap, were made self-consistent with spin–orbit coupling, with no atom moved.", "The crystal has an inversion, which with time reversal keeps every level twofold, so no band's spins are split.", "Coordinates of k are in the reciprocal axes of the conventional cell.", "The remaining notes are on the crystal's structure and ground state.", "In a crystal of molecules, the gap in r²SCAN+rVV10 was typically 35 to 45% narrower than by G₀W₀ in our tests."], "values": {"r²SCAN_gap_without_the_coupling_eV": 3.09, "r²SCAN_gap_with_the_coupling_eV": 3.09, "valence_top_at": "zone-boundary point k = (1, 0, −0.5)", "conduction_bottom_at": "zone-boundary point k = (0, 0, 0.5)", "valence_spin_splitting_meV": 0, "valence_spin_splitting_coefficient_α_eV_Å": 0, "conduction_spin_splitting_meV": 0, "conduction_spin_splitting_coefficient_α_eV_Å": 0}, "structure": {"cell": {"a": 15.699, "b": 7.199, "c": 8.384, "beta": 111}, "sites": [["N", "4i", 0.0648, 0, 0.3849], ["N", "4i", 0.1131, 0, 0.5567], ["H", "4i", 0.0962, 0, 0.1615], ["H", "4i", 0.2754, 0, 0.854], ["H", "4i", 0.3049, 0, 0.2766], ["H", "4i", 0.4258, 0, 0.8249], ["H", "4i", 0.4415, 0, 0.5435], ["H", "8j", 0.0648, 0.2484, 0.9616], ["H", "8j", 0.074, 0.353, 0.7798], ["H", "8j", 0.1702, 0.2502, 0.9332], ["Al", "4i", 0.0659, 0, 0.738], ["C", "4i", 0.1219, 0, 0.2995], ["C", "4i", 0.2033, 0, 0.5779], ["C", "4i", 0.212, 0, 0.4153], ["C", "4i", 0.2806, 0, 0.7285], ["C", "4i", 0.2983, 0, 0.4009], ["C", "4i", 0.3646, 0, 0.7112], ["C", "4i", 0.3736, 0, 0.5494], ["C", "8j", 0.0966, 0.2338, 0.8654]], "relaxed_in": "r²SCAN+rVV10", "starting_structure": "a measured one from the Crystallography Open Database"}, "ground_state": {"method": "r²SCAN+rVV10", "program": "dft", "energy_above_hull_meV_per_atom": 221, "magnetic_order": "none"}, "notes_on_the_results": {"notes": ["Without the coupling, neither edge is a threefold level that lies clear of the other bands, so no split-off energy is given."]}, "run_times": {"this_property": ["r²SCAN single point, 2 runs (46 atoms): 7 s (30 k-points) and 7 s (96 k-points) on 16 vCPUs (AMD EPYC).", "r²SCAN single point with band energies, 3 runs (46 atoms, 30 k-points): from 8 s (bands at 33 k-points) to 13 s (bands at 64 k-points) on 16 vCPUs (AMD EPYC), summing to 33 s.", "r²SCAN+SOC single point with band energies (46 atoms, 30 k-points, with a search for the band edges over many further k-points): 24 s on 16 vCPUs (AMD EPYC).", "Together these used 19 vCPU-minutes."]}}